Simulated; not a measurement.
{"formula": "TlFeMo2O8", "space_group": "Pnma", "property": "relaxed structure and formation energy", "method": {"name": "r²SCAN+U (U = 2.5 eV on Fe and 2.7 eV on Mo)", "program": "our DFT code", "known_error": "On oxides and halides with a U in our tests, it missed measured formation enthalpies by 0.03 eV per atom and volumes by 1% on average. Its competing phases and elements may have used any of our builds. Put on one zero, their energies agreed within 0.13 meV per atom in nine of ten, but about one magnetic run in fifty ended in another state."}, "notes": ["The values with spin–orbit coupling rest on a further run, with no atom moved and the spins started along c. All the others leave it out. In our tests on six compounds, our DFT code and VASP differed by 0.01 eV per atom on average in the coupling's effect on the formation energy.", "The hull is built from a list of measured and predicted phases of these elements, in the same method. Most of those were relaxed by a learned potential and then loosely by DFT, which in a few left the potential's cell as it was.", "The energies of the metals with a U, and of O₂, F₂ and Cl₂, each have a shift that is fitted to measured formation enthalpies.", "A label such as Mo1 counts that element's sites, in the structure's order.", "The formation energy is relative to hcp Tl, Fe's fitted energy, Mo's fitted energy and O₂'s fitted energy.", "In our tests on oxides, the gap in r²SCAN with a U missed measured ones by 0.5 eV on average, and was about as often too wide as too narrow.", "r²SCAN+U can choose the wrong magnetic order, or give one to a crystal that really has none."], "structure": {"cell": {"a": 14.893, "b": 5.7, "c": 8.906}, "sites": [["Tl", "4c", 0.1189, 0.25, 0.0706], ["Fe", "4c", 0.3788, 0.25, 0.1827], ["Mo", "4c", 0.2203, 0.25, 0.4937], ["Mo", "4c", 0.471, 0.25, 0.7949], ["O", "4c", 0.1319, 0.25, 0.3691], ["O", "4c", 0.3198, 0.25, 0.3827], ["O", "4c", 0.3755, 0.25, 0.6838], ["O", "4c", 0.442, 0.25, 0.9868], ["O", "8d", 0.0363, 0.5011, 0.7551], ["O", "8d", 0.2094, 0.5103, 0.6045]], "relaxed_in": "r²SCAN+U (U = 2.5 eV on Fe and 2.7 eV on Mo)", "before_relaxation": {"source": "a calculated one from the Materials Project", "space_group": "Pnma", "cell": {"a": 15.122, "b": 5.789, "c": 8.952}, "sites": [["Tl", "4c", 0.1208, 0.25, 0.0621], ["Fe", "4c", 0.3816, 0.25, 0.1899], ["Mo", "4c", 0.2176, 0.25, 0.4976], ["Mo", "4c", 0.4683, 0.25, 0.7961], ["O", "4c", 0.1326, 0.25, 0.364], ["O", "4c", 0.3208, 0.25, 0.3867], ["O", "4c", 0.3683, 0.25, 0.6969], ["O", "4c", 0.4473, 0.25, 0.9919], ["O", "8d", 0.0346, 0.501, 0.7631], ["O", "8d", 0.2036, 0.51, 0.6058]]}}, "values": {"formation_energy_eV_per_atom": -1.801, "energy_above_hull_meV_per_atom": 0, "band_gap_eV": 2.87, "gap_is_direct": false, "least_direct_gap_eV": 2.88, "density_g_per_cm3": 5.1, "volume_Å3_per_atom": 15.75, "magnetic_order": "antiferromagnetic", "kind_of_order_is_decided_in_this_method": true, "net_moment_μB_per_formula_unit": 0.0, "formation_energy_with_spin_orbit_eV_per_atom": -1.785, "band_gap_with_spin_orbit_eV": 2.85, "dimensions_of_bonding": 3, "is_polar": false, "nearest_neighbours_Å": {"Mo–O": 1.72, "Fe–O": 1.98, "Tl–O": 2.67}, "neighbours": {"Tl": "7 O at 2.67 to 3.12 Å [4 more O at 3.38 to 3.43 Å]", "Fe": "6 O at 1.98 to 2.02 Å [FeO₆ octahedron, angles 85 to 92°]", "Mo1 and Mo2": "4 O at 1.72 to 1.79 Å [MoO₄ tetrahedron, angles 106 to 112°]", "O1": "1 Mo at 1.72 Å and 1 Tl at 2.67 Å (Mo–O–Tl 134°)", "O2 and O4": "1 Mo at 1.76 to 1.78 Å and 1 Fe at 1.98 to 1.99 Å (Mo–O–Fe 150 to 166°)", "O3": "1 Mo at 1.73 Å and 2 Tl at 3.02 Å", "O5 and O6": "1 Mo at 1.79 Å, 1 Fe at 2.01 to 2.02 Å (Mo–O–Fe 144 to 146°) and 1 Tl at 2.92 to 3.12 Å"}, "shortest_distances_of_other_pairs_Å": {"Fe–Mo": 3.62, "Tl–Mo": 3.73, "Tl–Fe": 4.0}, "lowest_mixture_of_other_formulas": [{"formula": "Tl2Mo4O13", "space_group": "Pbca", "share_of_atoms": 0.792, "formation_energy_eV_per_atom": -1.82, "structure_is_from": "the Materials Project"}, {"formula": "Fe2O3", "space_group": "R-3c", "share_of_atoms": 0.208, "formation_energy_eV_per_atom": -1.703, "structure_is_from": "the Materials Project"}], "energy_above_that_mixture_meV_per_atom": -5}, "notes_on_the_results": {"notes": ["DFT reaches this structure both by itself and after a learned potential has taken the relaxation's first steps. No distortion of lower symmetry was looked for, except any that an order of spins or orbitals brings, so the crystal may be unstable against one.", "Through its 7 O, Tl shares edges with 2 Fe and 2 Mo, and corners with 2 Tl and 3 Mo. Through its 6 O, Fe shares edges with 2 Tl, and corners with 6 Mo. Through its 4 O, Mo1 shares corners with 3 Tl and 3 Fe. Through its 4 O, Mo2 shares edges with 2 Tl, and corners with 3 Fe.", "Another structure of this formula, one built by analogy with a form of NaFeMo₂O₈, in space group C2/c, lies 6 meV per atom above the crystal.", "The relaxed crystal is itself among the listed phases, one from the Materials Project, and the Materials Project or the COD lists a sample in its space group.", "Occupations of the d shells' natural orbitals, out of 1 for each spin, with U = 2.5 eV on Fe and 2.7 eV on Mo: Fe, majority 0.99 × 3, 0.98 × 2 and minority 0.23 × 2, 0.09 × 2, 0.08; Mo1, 0.41, 0.40 × 2, 0.39, 0.38 in both spins; Mo2, majority 0.41, 0.40 × 2, 0.39 × 2 and minority 0.41 × 2, 0.40, 0.39, 0.37.", "The band gap is indirect, from the zone-boundary point k = (0, 0.5, 0) to a point near k = (0, 0.3, 0). At their nearest, the two edges' k-points lie 0.22 Å⁻¹ apart. The least direct gap lies at a point near k = (0, 0.33, 0). Here k is in the reciprocal axes of the conventional cell."]}, "run_times": {"relaxation_and_ground_state": ["The learned potential PET-OMat, first guess at the structure, which DFT may not use (48 atoms): 18 s on 4 vCPUs (AMD EPYC).", "Our DFT code, r²SCAN+U single point, 12 runs (spin-polarised): from 14 s (48 atoms, 12 k-points, light settings) to 36 s (96 atoms, 6 k-points, light settings) on 16 vCPUs (AMD EPYC), summing to 4.0 min.", "Our DFT code, r²SCAN+U single point (48 atoms, 12 k-points, light settings): 24 s on 4 vCPUs (AMD EPYC).", "Our DFT code, r²SCAN+U relaxation, 5 runs (48 atoms, spin-polarised): from 35 s (8 k-points, 7 steps) to 1.9 min (60 k-points, 3 steps) on 16 vCPUs (AMD EPYC), summing to 6.1 min.", "Our DFT code, r²SCAN+U single point with band energies, 3 runs (48 atoms, spin-polarised): from 37 s (12 k-points, bands at 14 k-points) to 1.7 min (60 k-points, bands at 38 k-points) on 16 vCPUs (AMD EPYC), summing to 3.7 min.", "Our DFT code, r²SCAN+U+SOC single point with band energies (48 atoms, 12 k-points, bands at 14 k-points): 1.9 min on 16 vCPUs (AMD EPYC).", "Together these used 4.2 vCPU-hours."]}}